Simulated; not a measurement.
{"formula": "ZrFe4Ge6", "space_group": "I-42m", "property": "magnetic ground state among collinear orders", "method": {"name": "r²SCAN", "program": "dft", "known_error": "On metals of V to Ni other than oxides and halides in our tests, it told rightly whether a magnet has a net moment or is an antiferromagnet in 82 of 96, made strong magnets' net moments 14% too large on average, and gave moments to 13 of 22 that have no magnetic order. Its competing phases and elements may have used any of our builds. Put on one zero, their energies agreed within 0.13 meV per atom in nine of ten, but about one magnetic run in fifty ended in another state."}, "notes": ["The moments are spins alone, and a site's is that within a sphere whose radius is about 0.4 of its atom's shortest bond.", "r²SCAN puts the magnetic metals Cr, Fe and Co too low in energy beside many of their compounds, so one that has been made can seem unstable, most of all where that element is among its competing phases.", "Plain r²SCAN's moments in the antiferromagnetic metals that we tested were about right where the measured ones are large, but 1 to 2 μB too high where those are about 2 μB or less. Plain r²SCAN also gives moments, small or large, to many metals that have no magnetic order."], "caution": "Some of these results are doubtful; see the notes after them.", "values": {"magnetic_order": "antiferromagnetic", "kind_of_order_is_decided_in_this_method": true, "net_moment_μB_per_formula_unit": 0.0, "site_moments_μB": {"Fe": [1.05, -1.05]}}, "structure": {"cell": {"a": 6.119, "c": 8.693}, "sites": [["Zr", "2a", 0, 0, 0], ["Fe", "8i", 0.1718, 0.1718, 0.4199], ["Ge", "4c", 0, 0.5, 0], ["Ge", "8i", 0.1779, 0.1779, 0.706]], "relaxed_in": "r²SCAN", "starting_structure": "a calculated one from the Alexandria database"}, "ground_state": {"method": "r²SCAN", "program": "dft", "energy_above_hull_meV_per_atom": 160}, "notes_on_the_results": {"notes": ["Spins are opposed in half of the Fe–Fe pairs at 2.52 Å and in all at 2.97 Å. The spins form alternating (100) layers, 1.0 to 2.1 Å apart.", "This is the lowest state found from seven collinear starts. With the two compared states relaxed and with the full k-points, this state lies 15.6 meV per Fe below the state without moments.", "In its magnetic order, a distortion shifts atoms by up to 0.02 Å, which is averaged out in the structure that is given."]}}